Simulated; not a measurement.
{"property": "how strain changes a hop's barrier", "host": "zircon-type HfSiO4", "formula": "HfSiO4", "defect": "an interstitial S", "symbol": "S_i", "method": "Plane-wave PAW DFT, in a supercell of 180 sites with one k-point away from Γ, Gaussian smearing of 0.01 eV and no symmetry, at 0 K and without vibrations, dispersion or spin–orbit coupling. The starts are the lowest form and the highest saddle of the lowest path for long-range travel that a search with elastic bands had found in r²SCAN, without strain and with an older build. r²SCAN relaxed the atoms to 0.005 eV/Å without strain, and to 0.01 at each strain of the series. The saddle, to twice those forces, came from a minimum-mode search that tested its curvature and order once but not its ends, and was mostly followed by relaxations across that mode and our own Newton steps along it. HSE06 and PBEsol each moved the atoms again, without strain. Each method has its own lattice and elastic constants, and its cutoff's middle is 570 eV in r²SCAN, 510 eV in HSE06 and 510 eV in PBEsol. Each relaxed cell was searched for lower electronic states. A strained one starts from the unstrained structure and magnetic order, so another form may come lower under strain. Dipoles come from the stress less the perfect supercell's, averaged over the defect's own symmetry. Charged formation energies have Kumagai and Oba's correction, with r²SCAN's static permittivity and its slope in the strain. Their dipoles take the band edge's own slope, in place of the program's estimated offset. A barrier is a plain difference of energies.", "known_error": "This kind missed its check against measurements. The main methods missed five measured migration volumes, all small, by 93% of their mean size on average. Only one was in a host with a gap, germanium, where r²SCAN has the right sign but over twice the size. No saddle's anisotropy was checked. A migration volume can depend on the supercell's size, mostly in oxides and Ge. In r²SCAN a larger supercell changed 13 of 77 migration volumes by over 10% and 0.5 Å³, with a median of 19% among those. Ten of them were among the 32 in oxides, and two among the five in Ge.", "definitions": "Strain and stress are positive in tension. The conventional cell's a lies along x and its b in the plane of x and y, and tensors are listed as xx, yy, zz, yz, xz and xy. The elastic dipole is minus the formation energy's slope in the strain, with the atoms' chemical potentials fixed. The relaxation volume is that energy's slope in the pressure, where 1 Å³ is 6.24 meV/GPa. It's the crystal's change of volume at a fixed number of sites. An atom's listed neighbours are only its nearest, and may leave out bonds that are over about a tenth longer. A charged defect's values depend on where its electrons go, and have the Fermi level tied to the valence band's top unless they name the conduction band. Where a strain splits either edge, dipoles and slopes take its mean. The barrier is the saddle's energy over the lowest form's, which needn't lie beside it, and leaves out the defect's formation. The migration dipole is the saddle's less the mean over the lowest form's orientations, and a positive migration volume means that pressure raises the barrier. Under biaxial strain the crystal is a film on the named plane with a free face, and under uniaxial stress a bar along the named direction with free sides, both by linear elasticity. Slopes are for the printed orientation under each equivalent plane or direction. The series takes at each sign the one that lowers the energy most, as if the defect could turn, and does so for the form and the saddle separately, so it gives the easiest copy of this hop, which needn't be enough for long-range travel. The barrier's slopes hold only while a strain splits the lowest form's orientations by less than kT.", "notes": ["This charge needn't be the stable one at a given Fermi level.", "The series changes the barrier by more than the margin at which the search met another path's top. No such rival was strained, so at the larger strains this needn't be the barrier to travel.", "Without strain, one such path runs only along one line, or any equivalent one, and the search found none as low that spreads further."], "host_crystal": {"space_group": "I4_1/amd", "a_b_c_Å": {"r²SCAN": [6.581, 6.581, 5.971], "HSE06": [6.591, 6.591, 5.958], "PBEsol": [6.582, 6.582, 5.965]}, "volume_per_atom_Å3": {"r²SCAN": 10.78, "HSE06": 10.78, "PBEsol": 10.77}, "bulk_modulus_GPa": {"r²SCAN": 235, "HSE06": 231, "PBEsol": 226}, "elastic_constants_in_r²SCAN_GPa": {"C11": 448, "C12": 69, "C13": 156, "C33": 501, "C44": 117, "C66": 53}, "band_gap_eV": {"r²SCAN": 5.99, "HSE06": 7.24, "PBEsol": 5.37}, "gap_under_pressure_meV_per_GPa": {"r²SCAN": 24.8, "HSE06": 24.6, "PBEsol": 22.8}}, "lowest_form": {"charge": 2, "net_spin_μB": 0, "structure_in_r²SCAN": {"point_group_within_0.1_Å": "1", "in_words": "One S has 2 O at 1.55 to 1.62 Å and 1 Si at 2.26 Å, and lies 0.86 Å from a site of Si, which in the perfect crystal has 4 neighbours at a mean 1.62 Å. One O has 1 Si at 1.64 Å and 2 Hf at 2.08 to 2.17 Å, and lies 0.74 Å from a site of O, which in the perfect crystal has 3 neighbours at a mean 2.00 Å. One Si lies between the sites, with 4 O at 1.62 to 1.77 Å and 1 S at 2.26 Å. The host's other largest moves are O by 0.50 Å, O by 0.43 Å and O by 0.43 Å.", "nearest_atoms_Å": ["O -0.26 -0.52 -0.95", "Si -0.87 -0.27 0.55", "S 1.13 0.79 0.40", "O 1.56 1.28 1.81", "O -1.09 0.76 1.79", "O 0.41 1.95 -0.46", "O -0.89 -1.90 1.06", "O -2.57 -0.28 0.06", "Hf 0.38 -2.49 -1.15", "Hf 0.28 0.86 -2.54"]}, "Bader_charges_and_volumes_in_r²SCAN": "S +1.17 e and 12.1 Å³; O -1.49 e and 10.6 Å³; Si +3.26 e and 2.9 Å³; the perfect host's Hf +2.81 e and 9.4 Å³; the perfect host's O -1.53 e and 13.1 Å³; the perfect host's Si +3.32 e and 2.8 Å³", "elastic_dipole_eV": {"r²SCAN": [20.2, 10.3, 23.5, 11.0, -4.6, -1.0], "HSE06": [19.5, 10.2, 23.6, 11.1, -4.6, -1.0], "PBEsol": [18.2, 9.3, 22.0, 10.2, -4.1, -1.1]}, "relaxation_volume_Å3": {"r²SCAN": 11.7, "HSE06": 11.6, "PBEsol": 11.1}, "relaxation_volume_with_the_Fermi_level_at_the_conduction_band_Å3": {"r²SCAN": 19.6, "HSE06": 19.5, "PBEsol": 18.4}}, "saddle": {"charge": 2, "net_spin_μB": 0, "structure_in_r²SCAN": {"point_group_within_0.1_Å": "1", "in_words": "One S lies between the sites, with 2 O at 1.67 to 1.69 Å. The host's other largest moves are O by 0.43 Å, Si by 0.39 Å, O by 0.38 Å and O by 0.31 Å.", "nearest_atoms_Å": ["S 0.00 0.00 0.00", "O -1.42 -0.60 0.64", "O -0.24 1.59 -0.53", "O 2.29 -0.60 0.35", "O -0.15 -2.21 -1.18", "Si -1.43 -2.13 -0.21"]}, "Bader_charges_and_volumes_in_r²SCAN": "S +0.94 e and 12.3 Å³", "elastic_dipole_eV": {"r²SCAN": [21.2, 23.8, 16.4, 2.8, 5.6, 1.0], "HSE06": [21.8, 23.5, 16.6, 2.9, 5.7, 1.3], "PBEsol": [18.9, 22.0, 15.1, 2.5, 5.1, 1.0]}, "relaxation_volume_Å3": {"r²SCAN": 14.4, "HSE06": 14.8, "PBEsol": 13.6}, "relaxation_volume_with_the_Fermi_level_at_the_conduction_band_Å3": {"r²SCAN": 22.3, "HSE06": 22.7, "PBEsol": 20.9}}, "hop": {"largest_moves_between_its_ends": "S by (0.4, 0.1, -1.3) Å", "barrier_eV": {"r²SCAN": 1.55, "HSE06": 1.65, "PBEsol": 1.52}, "migration_dipole_eV": {"r²SCAN": [5.9, 8.6, -7.1, 2.8, 5.6, 1.0], "HSE06": [7.0, 8.7, -7.0, 2.9, 5.7, 1.3], "PBEsol": [5.1, 8.2, -6.9, 2.5, 5.1, 1.0]}, "migration_volume_Å3": {"r²SCAN": 2.7, "HSE06": 3.2, "PBEsol": 2.5}, "slopes_of_the_barrier": {"meV_per_%_of_biaxial_strain": {"(0 0 1)": {"r²SCAN": -189, "HSE06": -199, "PBEsol": -177}}, "meV_per_%_of_strain_under_uniaxial_stress": {"[1 0 0]": {"r²SCAN": -76, "HSE06": -86, "PBEsol": -67}, "[0 1 0]": {"r²SCAN": -104, "HSE06": -104, "PBEsol": -100}}}, "classical_rates_with_an_assumed_prefactor_of_1e13_per_s": {"at_400_°C": {"log10_of_hops_per_s": {"r²SCAN": 1.4, "HSE06": 0.7, "PBEsol": 1.6}, "factor_at_1_GPa_of_pressure": {"r²SCAN": 0.75, "HSE06": 0.71, "PBEsol": 0.76}, "range_of_the_methods_in_decades": 0.9}}}, "agreement_of_the_methods": "Each of the defect's volumes and slopes has 3 methods. Of the 8 that aren't close to zero, they agree on every sign, and their range is a median 8% of the largest size.", "series_in_r²SCAN": {"hydrostatic_pressure": {"volume_change_%": [-1.5, 0.0, 1.5], "pressure_GPa": [3.67, 0.0, -3.39], "lowest_form": {"mean_distance_from_S_to_its_2_nearest_O_Å": [1.582, 1.586, 1.591]}, "saddle": {"mean_distance_from_S_to_its_2_nearest_O_Å": [1.682, 1.682, 1.682]}, "barrier_eV": [1.611, 1.551, 1.492]}, "biaxial_strain_on_(0 0 1)": {"strain_%": [-2.0, -1.0, 0.0, 1.0, 2.0], "stress_GPa": [-9.27, -4.41, 0.0, 3.98, 7.53], "volume_change_per_unit_strain": 1.38, "lowest_form": {"mean_distance_from_S_to_its_2_nearest_O_Å": [1.58, 1.583, 1.586, 1.589, 1.591]}, "saddle": {"mean_distance_from_S_to_its_2_nearest_O_Å": [1.677, 1.68, 1.682, 1.684, 1.686]}, "barrier_eV": [1.921, 1.739, 1.551, 1.36, 1.166]}, "uniaxial_stress_along_[1 0 0]_unless_another_is_named": {"strain_%": [-1.0, 0.0, 1.0], "stress_GPa": [-4.13, 0.0, 3.83], "volume_change_per_unit_strain": 0.65, "lowest_form": {"direction": ["[0 1 0]", null, "[1 0 0]"], "mean_distance_from_S_to_its_2_nearest_O_Å": [1.586, 1.586, 1.589]}, "saddle": {"direction": ["[1 0 0]", null, "[0 1 0]"], "mean_distance_from_S_to_its_2_nearest_O_Å": [1.684, 1.682, 1.686]}, "barrier_eV": [1.679, 1.551, 1.499]}}, "run_times": ["r²SCAN relaxation and search for lower states of the perfect supercell, in the DFT code (180 atoms): 201 s on 16 vCPUs (AMD EPYC).", "r²SCAN relaxation and search for lower states, in the DFT code (181 atoms): 436 s on 16 vCPUs (Intel Xeon 6975P-C).", "r²SCAN relaxations and searches for lower states under strain of the perfect supercell, in the DFT code, 4 runs (180 atoms): 239 to 641 s each on 16 vCPUs (AMD EPYC).", "r²SCAN relaxations and searches for lower states under strain, in the DFT code (181 atoms): 2,356 s on 16 vCPUs (AMD EPYC 9755).", "r²SCAN saddle search and search for lower states, in the DFT code (181 atoms): 1,495 s on 16 vCPUs (Intel Xeon 6975P-C).", "r²SCAN saddle searches and searches for lower states under strain, in the DFT code (181 atoms): 4,359 s on 16 vCPUs (AMD EPYC 9755).", "HSE06 relaxation and search for lower states of the perfect supercell, in the DFT code (180 atoms): 38 s on one H200.", "HSE06 relaxation and search for lower states, in the DFT code (181 atoms): 44 s on one H100.", "HSE06 saddle search and search for lower states, in the DFT code (181 atoms): 55 s on one H100.", "PBEsol relaxation and search for lower states of the perfect supercell, in the DFT code (180 atoms): 111 s on 8 vCPUs (AMD EPYC).", "PBEsol relaxation and search for lower states, in the DFT code (181 atoms): 226 s on 8 vCPUs (AMD EPYC 9755).", "PBEsol saddle search and search for lower states, in the DFT code (181 atoms): 296 s on 8 vCPUs (AMD EPYC 9755)."]}